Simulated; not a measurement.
{"formula": "NiRuIrPt", "space_group": "P4mm", "property": "Mössbauer parameters", "of": {"nucleus": "193Ir"}, "method": {"name": "r²SCAN", "program": "dft", "known_error": "These runs use the DFT code's usual PAW data, as the ground state did."}, "notes": ["The hyperfine field rests on the calculated magnetic order, leaves out its orbital and dipolar parts, which can be as large, and isn't given as a value. It has hardly been tested at this nucleus, and may be several times off.", "Spin–orbit coupling is left out, which can move the gradients at and beside Ir and Pt. In our tests it moved some heavy elements' by next to nothing, and Bi's in Bi₂Se₃ by over half.", "The gradients are those of the magnetic state, whose order, uneven filling of the orbitals or slight distortion can give a site a gradient or an asymmetry that the structure's symmetry forbids.", "The remaining notes are on the crystal's structure and ground state.", "r²SCAN can give a metal moments that are too large, or that the real one lacks, and can choose the wrong order."], "caution": "The crystal's structure or ground state is in some doubt; see the notes after the results.", "values": {"sites": {"Ir": {"isomer_shift_mm_per_s": 0.75, "quadrupole_splitting_mm_per_s": 0.62, "Vzz_1e21_V_per_m2": 4.0, "asymmetry": 0, "Vzz_axis": "along c", "contact_hyperfine_field_T": null}}}, "structure": {"cell": {"a": 2.695, "c": 7.404}, "sites": [["Ni", "1a", 0, 0, 0], ["Ru", "1a", 0, 0, 0.4848], ["Ir", "1b", 0.5, 0.5, 0.2406], ["Pt", "1b", 0.5, 0.5, 0.7521]], "relaxed_in": "r²SCAN", "starting_structure": "a calculated one from the Alexandria database"}, "ground_state": {"method": "r²SCAN", "program": "dft", "energy_above_hull_meV_per_atom": 54, "magnetic_order": "ferromagnetic", "kind_of_order_is_decided_in_this_method": false}, "notes_on_the_results": {"notes": ["The parameters are for atoms at rest. Velocities are for the γ ray of 73 keV. The splitting has the sign of eQVzz, for the ground level's tabulated quadrupole moment Q of +751 mb (Stone, IAEA, INDC(NDS)-0833, 2021).", "At Ir the calculation gives a contact hyperfine field of −9.5 T, counted as positive along the crystal's net spin moment.", "By Löwdin's projections in the DFT code, Ir's d orbitals hold 7.86 electrons, and dxy + dx²−y² − (dxz + dyz)/2 − dz² is −0.05, with z along the axis of Vzz. These counts move charge from anions to cations, so they compare only between sites with like neighbours, and to about 0.03 electron. A positive imbalance makes Vzz more positive, but uneven p orbitals, which aren't counted, often outweigh it.", "The isomer shift is against Ir metal, from the density at the nucleus by a straight line that is fitted to the measured shifts of 7 sites. So few sites make the known error itself unsure, and five of them are complex ions, which we calculated in salts of our own choice.", "The remaining notes are on the crystal's structure and ground state.", "The magnetic order is undecided, since the lowest states are too close to rank with confidence."]}, "run_times": {"this_property": ["r²SCAN single point with electric field gradients (4 atoms, 18,502 k-points, spin-polarised): 2.9 min on 16 vCPUs (Intel Xeon).", "r²SCAN single point with electric field gradients on a coarser k-mesh as a check (4 atoms, 7,056 k-points, spin-polarised): 2.8 min on 4 vCPUs (Intel Xeon).", "r²SCAN single point (4 atoms, 3,888 k-points, spin-polarised): 3.4 min on 4 vCPUs (AMD EPYC).", "Together these used 71 vCPU-minutes."]}}